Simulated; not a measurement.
{"formula": "As2O5", "space_group": "P4_12_12", "property": "point defect", "of": {"defect": "C on O's site", "site": ["O", "8b", 0.0244, 0.7552, 0.6742]}, "method": {"name": "r²SCAN supercell at one k-point, searched from several starting structures in PBEsol, corrected for its size, and set against HSE06's band edges", "program": "VASP 6.6.1, with our DFT code for the band edges and the permittivity, and pydefect 0.10.1 for the correction", "known_error": "Twenty-four acceptors' levels were 0.26 eV from measured ones on average, and mostly too deep; formation energies were 0.5 eV off for Schottky and Frenkel pairs, nearly all in halides, and a like calculation of neutral oxygen vacancies was 0.8 eV off."}, "notes": ["Charges from 0 to −2 were calculated, in a supercell of 84 atoms whose images lie 9.8 Å apart. There, at one mean-value k-point, away from Γ, VASP relaxed twelve defect structures with PBEsol, and then, with r²SCAN, the best at each charge that the defect held. A relaxation stops, often at its first step in the second functional, once it is predicted to gain under 4 meV more in the first or 8 meV in the second, and that gain is counted. One that runs out of steps may have up to 50 meV left. The size correction (after Kumagai and Oba) uses a static permittivity of 8.1 to 10.7 by axis. Of three sites it is on the one that is lowest at a charge of −2, by 0.37 and 0.70 eV in PBEsol. Its other charges were started only there, and on another site its levels may differ.", "The remaining notes are on the crystal's structure and ground state.", "A measured crystal that otherwise matches it is reported with a distortion to a lower symmetry, which the calculated one lacks.", "The gap in r²SCAN is typically 20 to 30% too narrow, by our tests."], "caution": "Some of these results are doubtful; see the notes after them.", "structure": {"cell": {"a": 8.609, "c": 4.634}, "sites": [["As", "4a", 0.0978, 0.0978, 0], ["As", "4a", 0.7159, 0.7159, 0], ["O", "4a", 0.4444, 0.4444, 0], ["O", "8b", 0.0244, 0.7552, 0.6742], ["O", "8b", 0.1554, 0.264, 0.7692]], "relaxed_in": "r²SCAN", "starting_structure": "a measured one from the Crystallography Open Database"}, "values": {"host_band_gap_eV": 3.69, "stable_charges": [0, -2], "further_charges_may_be_stable": true, "transition_levels": [{"charges": "0/-2", "above_valence_band_eV": 3.1, "below_conduction_band_eV": 0.59}], "formation_energy_with_fermi_level_at_valence_band_top_eV": {"0": 4.67, "-1": 7.99, "-2": 10.86}, "formation_energy_with_fermi_level_in_mid_gap_eV": 4.67, "growth_for_these_energies": {"chemical_potentials_from_elements_at_0_K_eV": {"C": -2.03, "O": -1.03}, "in_equilibrium_with": ["solid AsO₂ from the Materials Project", "solid CO₂ from the Materials Project"]}, "capture_of_a_carrier": {"charge_before": -2, "captures": "hole", "zero_phonon_line_eV": 2.87, "relaxation_energy_eV": 0.78, "mean_phonon_energy_meV": 65, "huang_rhys_factor": 12.1, "classical_barrier_to_nonradiative_capture_eV": 1.39, "emission_peak_if_radiative_eV": 2.09, "emission_width_at_300_K_eV": 0.57}}, "ground_state": {"method": "r²SCAN", "program": "our DFT code", "energy_above_hull_meV_per_atom": 0, "magnetic_order": "none"}, "notes_on_the_results": {"notes": ["Aligned by the mean electrostatic potential, HSE06's valence-band top lies 0.91 eV below r²SCAN's, and its conduction-band bottom 0.38 eV above r²SCAN's, whose gap is 2.39 eV with the supercell's settings. Unless it is said below, a deep level stays put while those edges move, so its depth changes by that edge's shift.", "The level (0/−2) takes more than one electron at once (negative U), and there the charge −1 lies 0.23 eV higher.", "At a charge of −2, it has 1 O at 1.13 Å, where O had 2 As at 1.70 to 1.83 Å (of which 2 As are now 2.76 to 2.83 Å away), and lies 1.6 Å off the site, and one O atom has moved 2.1 Å off its site. At a charge of 0, it has 1 O at 1.17 Å and 1 As at 2.02 Å, where O had 2 As at 1.70 to 1.83 Å (of which 1 As is now 2.04 Å away), and lies 0.5 Å off the site, and one O atom has moved 2.0 Å off its site.", "By these energies the crystal can't form from O₂ at 1000 K and 1 bar (−1.10 eV for O), so the growth that needs the least of that gas is taken, whether or not it is the best.", "At a charge of −2 the defect can capture a hole from the valence-band top, which frees 2.87 eV. The atoms then move, by 2.7 amu^½ Å in mass-weighted distance, and give 0.78 eV to phonons, so the emission peaks at 2.09 eV. Of that relaxation, 0.26 eV is the correction for the cell's size, mostly for the ions' polarisation beyond it. The motion and its forces are only those within the cell. By the forces that set off that motion, the phonons' mean energy is 65 meV, and so the Huang–Rhys factor is 12. That makes the band 0.53 eV wide at half its height in the cold, and 0.57 eV at 300 K. The two states' parabolas cross 1.4 eV up, which is the classical barrier to capture without light. Any error in HSE06's gap passes into these energies. This capture is at the level (−1/−2), 2.87 eV above the valence-band top and 0.82 eV below the conduction-band bottom. That isn't among the levels above, since the state at a charge of −1 misses being stable by 0.23 eV where it comes nearest. In that state, with one unpaired electron and 55% of the atoms' spin on one As and two O, it has 1 O at 1.13 Å, where O had 2 As at 1.70 to 1.83 Å (of which 2 As are now 2.83 to 3.05 Å away), and lies 1.7 Å off the site, and one O atom has moved 2.0 Å off its site. Stiff modes rule the phonons' mean energy, so the Huang–Rhys factor is a lower bound. The hole is taken from its band's edge, though by this method it first traps itself in this crystal, by 0.80 eV, which would lower the zero-phonon line by as much. In our tests in GaN, this method's emission peaks were 0.15 to 0.9 eV too low.", "No run was made at a positive charge, since the search stops where PBEsol shows no level of the defect's own for more holes, so such a state isn't ruled out.", "Only the nearest neighbours are listed, so longer bonds may be left out. HSE06 often makes so wide a gap too narrow, by a few tenths of an eV or, in the widest, by over 2 eV, so levels may lie further from one edge or both than is given, and one just inside the true gap may be missed. The edges' error also passes into the formation energies of charged states, and of those with a shallow or localised carrier."]}, "run_times": {"this_property": ["Our DFT code, r²SCAN single point (28 atoms, 24 k-points): 13 s on 4 vCPUs (AMD EPYC).", "Our DFT code, HSE06 single point (28 atoms, 45 k-points): 75 s on 16 vCPUs (AMD EPYC).", "Our DFT code, r²SCAN single point with band energies (28 atoms, 64 k-points, bands at 4 k-points): 26 s on 4 vCPUs (AMD EPYC).", "Our DFT code, r²SCAN DFPT Γ-point phonons, permittivity and Born charges with their ground state (28 atoms, 54 k-points, further k-points of its own for the field's response): 1.9 min on 16 vCPUs (AMD EPYC).", "pydefect, finite-size charge corrections, 17 runs: 2 to 9 s each on 4 vCPUs (AMD EPYC), summing to 51 s.", "Its runs, timed or not, include those on the perfect crystal, and any on an element, but not those behind its hull of competing phases."]}}